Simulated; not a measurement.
{"series": "Exchange of hydroxide, oxide or water for H₃PO₄, to give Sb(III) with n × phosphate, at a net charge of 0", "what_changes": "the number of ligands, n", "about": "These values are gathered from the members' own records, and the series may have further members that aren't given here. A pair of members is compared in the methods that have both. The methods disagree on it if two put it in opposite orders, each by more than any stated margin, and it's otherwise too close to tell if one is within that margin. Signs are counted likewise. A percentage is null where the mean size is within the margin. Agreement between methods doesn't show that they're right.", "quantities": [{"quantity": "log₁₀ K of exchange, with 12 outer waters", "methods_and_checks": ["Single points in def2-TZVPD and SMD water, with any CCSD(T) in a local approximation (DLPNO) and near its basis limit, on B3LYP-D4's structures and vibrations of the lowest forms that a learned potential proposed, at 25 °C. Any CCSD(T) has ωB97M-V's outer waters. All methods share their arrangements, which scatter by about 6 kJ/mol a solute, so small differences between members may be chance. We found too few measured constants of this sort to check it. As a rough guide, this is the check of our binding constants. Against 553 binding constants that were measured, or follow from measured constants, ωB97M-V's values with 12 outer waters were 2.5 powers of ten off on average (50% of their mean size), with a mean error of +1.8."], "members": [{"member": "n = 1", "note": "[Sb(OH)₃] + H₃PO₄ + H₂O ⇌ [Sb(H₂PO₄)(OH)₂(H₂O)₂].", "ωB97M-V": 0.2, "PBE0-D3(BJ)": -2.9, "r²SCAN-D4": -3.6, "CCSD(T)": -1.6}, {"member": "n = 2", "note": "[Sb(H₂PO₄)(OH)₂(H₂O)₂] + H₃PO₄ ⇌ [Sb(H₂PO₄)₂(OH)(H₂O)] + 2 H₂O.", "ωB97M-V": 2.4, "PBE0-D3(BJ)": 2.1, "r²SCAN-D4": 1.5, "CCSD(T)": 3.0}], "agreement": {"margin": 0.5, "all methods": {"on_each_member's_sign": {"agree": 1, "disagree": 0, "too_close_to_tell": 1}, "on_each_pair's_order": {"agree": 1, "disagree": 0}}, "PBE0-D3(BJ) against ωB97M-V": {"on_each_member's_sign": {"agree": 1, "disagree": 0, "too_close_to_tell": 1}, "on_each_pair's_order": {"agree": 1, "disagree": 0}, "mean_difference": -1.7, "mean_absolute_difference_as_percent_of_the_mean_size": 130.8, "mean_absolute_difference_in_changes_between_members_as_percent_of_their_mean_size": 127.3}, "r²SCAN-D4 against ωB97M-V": {"on_each_member's_sign": {"agree": 1, "disagree": 0, "too_close_to_tell": 1}, "on_each_pair's_order": {"agree": 1, "disagree": 0}, "mean_difference": -2.35, "mean_absolute_difference_as_percent_of_the_mean_size": 180.8, "mean_absolute_difference_in_changes_between_members_as_percent_of_their_mean_size": 131.8}, "CCSD(T) against ωB97M-V": {"on_each_member's_sign": {"agree": 1, "disagree": 0, "too_close_to_tell": 1}, "on_each_pair's_order": {"agree": 1, "disagree": 0}, "mean_difference": -0.6, "mean_absolute_difference_as_percent_of_the_mean_size": 92.3, "mean_absolute_difference_in_changes_between_members_as_percent_of_their_mean_size": 109.1}}}, {"quantity": "log₁₀ K of exchange, with no outer waters", "methods_and_checks": ["Single points in def2-TZVPD and SMD water, with any CCSD(T) in a local approximation (DLPNO) and near its basis limit, on B3LYP-D4's structures and vibrations of the lowest forms that a learned potential proposed, at 25 °C. Each species' form was chosen by ωB97M-V, allowing for outer waters, and so needn't be its lowest without them, or in another method. We found too few measured constants of this sort to check it. As a rough guide, this is the check of our binding constants. Against 553 binding constants that were measured, or follow from measured constants, ωB97M-V's values with no outer waters were 9.3 powers of ten off on average (185% of their mean size), with a mean error of +9.3."], "members": [{"member": "n = 1", "note": "[Sb(OH)₃] + H₃PO₄ + H₂O ⇌ [Sb(H₂PO₄)(OH)₂(H₂O)₂].", "ωB97M-V": 1.5, "PBE0-D3(BJ)": 2.0, "r²SCAN-D4": 2.1, "LC-ωPBE-D3(BJ)": 1.2, "CCSD(T)": -0.4}, {"member": "n = 2", "note": "[Sb(H₂PO₄)(OH)₂(H₂O)₂] + H₃PO₄ ⇌ [Sb(H₂PO₄)₂(OH)(H₂O)] + 2 H₂O.", "ωB97M-V": 4.5, "PBE0-D3(BJ)": 5.0, "r²SCAN-D4": 4.0, "LC-ωPBE-D3(BJ)": 5.8, "CCSD(T)": 5.1}], "agreement": {"margin": 0.5, "all methods": {"on_each_member's_sign": {"agree": 1, "disagree": 0, "too_close_to_tell": 1}, "on_each_pair's_order": {"agree": 1, "disagree": 0}}, "PBE0-D3(BJ) against ωB97M-V": {"on_each_member's_sign": {"agree": 2, "disagree": 0}, "on_each_pair's_order": {"agree": 1, "disagree": 0}, "mean_difference": 0.5, "mean_absolute_difference_as_percent_of_the_mean_size": 16.7, "mean_absolute_difference_in_changes_between_members_as_percent_of_their_mean_size": 0.0}, "r²SCAN-D4 against ωB97M-V": {"on_each_member's_sign": {"agree": 2, "disagree": 0}, "on_each_pair's_order": {"agree": 1, "disagree": 0}, "mean_difference": 0.05, "mean_absolute_difference_as_percent_of_the_mean_size": 18.3, "mean_absolute_difference_in_changes_between_members_as_percent_of_their_mean_size": 36.7}, "LC-ωPBE-D3(BJ) against ωB97M-V": {"on_each_member's_sign": {"agree": 2, "disagree": 0}, "on_each_pair's_order": {"agree": 1, "disagree": 0}, "mean_difference": 0.5, "mean_absolute_difference_as_percent_of_the_mean_size": 26.7, "mean_absolute_difference_in_changes_between_members_as_percent_of_their_mean_size": 53.3}, "CCSD(T) against ωB97M-V": {"on_each_member's_sign": {"agree": 1, "disagree": 0, "too_close_to_tell": 1}, "on_each_pair's_order": {"agree": 1, "disagree": 0}, "mean_difference": -0.65, "mean_absolute_difference_as_percent_of_the_mean_size": 41.7, "mean_absolute_difference_in_changes_between_members_as_percent_of_their_mean_size": 83.3}}}, {"quantity": "the product's shortest bond from the centre to that ligand, in Å", "methods_and_checks": ["B3LYP-D4 in C-PCM water, with no outer waters. Each species' form was chosen by ωB97M-V, allowing for outer waters, and so needn't be its lowest without them, or in another method."], "members": [{"member": "n = 1", "note": "In [Sb(H₂PO₄)(OH)₂(H₂O)₂].", "B3LYP-D4": 2.138}, {"member": "n = 2", "note": "In [Sb(H₂PO₄)₂(OH)(H₂O)].", "B3LYP-D4": 2.067}]}]}